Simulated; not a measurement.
{"formula": "V3Rh2Ir", "space_group": "Ima2", "property": "Bader charges", "method": {"name": "r²SCAN, with Bader's analysis of the density", "program": "our DFT code", "known_error": "In our tests on over 100 crystals, our DFT code's and VASP's mean charges of an element differed by 0.01 e in the median, and by about 0.3 e at most, in perchlorates, where our DFT code's match a calculation with all the electrons."}, "notes": ["Sites are numbered by element in the order of the structure's list, and are given only where an element's atoms differ by 0.05 e or more.", "A Bader charge is not an oxidation state: in a salt it's usually smaller, and in an alloy it also counts how the atoms share the space.", "Our own script averages the atoms' charges, and gives any maximum of the density on a bond between two like atoms of a non-metal or metalloid to those atoms.", "Electrons between the atoms, as in an electride, count as an atom's unless the density has a maximum there.", "The values leave out spin–orbit coupling.", "The remaining notes are on the crystal's structure and ground state.", "r²SCAN can give a metal moments that are too large, or that the real one lacks, and can choose the wrong order."], "caution": "The crystal's structure or ground state is in some doubt; see the notes after the results.", "values": {"mean_charges_e": {"V": 1.1, "Rh": -1.0, "Ir": -1.32}, "charges_of_unlike_sites_e": {"V1": 0.98, "V2": 1.24, "V3": 1.09}, "mean_basin_volumes_Å3": {"V": 9.6, "Rh": 17.0, "Ir": 18.9}}, "structure": {"cell": {"a": 3.99, "b": 11.531, "c": 7.102}, "sites": [["V", "4b", 0.25, 0.0699, 0], ["V", "4b", 0.25, 0.0993, 0.4996], ["V", "4b", 0.25, 0.7218, 0.4987], ["Rh", "4b", 0.25, 0.2488, 0.7493], ["Rh", "4b", 0.25, 0.5834, 0.2184], ["Ir", "4b", 0.25, 0.5846, 0.7814]], "relaxed_in": "r²SCAN", "starting_structure": "a calculated one from the Alexandria database"}, "ground_state": {"method": "r²SCAN", "program": "our DFT code", "energy_above_hull_meV_per_atom": 27, "magnetic_order": "ferrimagnetic"}, "notes_on_the_results": {"notes": ["The remaining notes are on the crystal's structure and ground state.", "The crystal's relaxation began in space group Imma with 12 atoms in the primitive cell, and didn't keep that symmetry.", "Against the structure on which the magnetic orders were first compared, the lowest one's relaxation strains the crystal by up to 2.9% and shifts atoms by up to 0.33 Å."]}, "run_times": {"this_property": ["Our DFT code, r²SCAN single point with Bader charges (12 atoms, 640 k-points, spin-polarised): 2.8 min on 16 vCPUs (Intel Xeon)."]}}